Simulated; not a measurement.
{"formula": "Sr3P6O6N8", "space_group": "P-3", "property": "electric field gradients and quadrupole couplings", "method": {"name": "r²SCAN", "program": "dft", "known_error": "In our tests on 74 crystals, 83 quadrupole couplings of various elements lay typically 10% from the measured ones, and within 25% four times in five, though small ones can be far off."}, "notes": ["The gradients are for atoms at rest. Vzz is the tensor's principal value of largest size. A coupling is the size of eQVzz/h, for the isotope's tabulated quadrupole moment Q (Stone, IAEA, INDC(NDS)-0833, 2021). A site's number counts its element's sites in the structure's order.", "The remaining notes are on the crystal's structure and ground state.", "The gap in r²SCAN is typically 20 to 30% too narrow, by our tests."], "values": {"sites": {"Sr1": {"Vzz_1e21_V_per_m2": 9.7, "asymmetry": 0.0, "isotope": "87Sr", "quadrupole_coupling_size_MHz": 71.5, "highest_NQR_line_MHz": 11.9}, "Sr2": {"Vzz_1e21_V_per_m2": 0.6, "asymmetry": 0.0, "isotope": "87Sr", "quadrupole_coupling_size_MHz": 4.42, "highest_NQR_line_MHz": 0.737}, "P": {"Vzz_1e21_V_per_m2": 4.48, "asymmetry": 0.17}, "O": {"Vzz_1e21_V_per_m2": 8.22, "asymmetry": 0.12, "isotope": "17O", "quadrupole_coupling_size_MHz": 5.09, "highest_NQR_line_MHz": 1.52}, "N1": {"Vzz_1e21_V_per_m2": -6.91, "asymmetry": 0.0, "Vzz_axis": "along c", "isotope": "14N", "quadrupole_coupling_size_MHz": 3.42, "highest_NQR_line_MHz": 2.56}, "N2": {"Vzz_1e21_V_per_m2": 5.48, "asymmetry": 0.47, "Vzz_axis": "at 29° to its shortest bond (to P)", "isotope": "14N", "quadrupole_coupling_size_MHz": 2.71, "highest_NQR_line_MHz": 2.35}}}, "structure": {"cell": {"a": 7.312, "c": 6.032}, "sites": [["Sr", "1a", 0, 0, 0], ["Sr", "2d", "1/3", "2/3", 0.1158], ["P", "6g", 0.1761, 0.3982, 0.6104], ["O", "6g", 0.074, 0.3641, 0.8387], ["N", "2d", "1/3", "2/3", 0.58], ["N", "6g", 0.0276, 0.3303, 0.3942]], "relaxed_in": "r²SCAN", "starting_structure": "a measured one from the Crystallography Open Database"}, "ground_state": {"method": "r²SCAN", "program": "dft", "energy_above_hull_meV_per_atom": 0, "magnetic_order": "none"}, "notes_on_the_results": {"notes": ["By Löwdin's projections, N1's p orbital along the axis of Vzz holds 1.71 electrons, and the two across it 1.38 each on average; N2's p orbital along the axis of Vzz holds 1.30 electrons, and the two across it 1.61 each on average. These counts move charge from anions to cations, so they compare only between sites with like neighbours, and to about 0.03 electron. They can explain a change of tens of percent in a gradient, but no smaller one."]}, "run_times": {"this_property": ["r²SCAN single point with electric field gradients (23 atoms, 150 k-points): 4 s on 16 vCPUs (AMD EPYC).", "r²SCAN single point (23 atoms, 150 k-points): 7 s on 16 vCPUs (AMD EPYC).", "Together these used 2.9 vCPU-minutes."]}}